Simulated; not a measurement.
{"formula": "CsNaSe", "space_group": "P4/nmm", "property": "spin–orbit splittings at the band edges", "method": {"name": "r²SCAN with spin–orbit coupling", "program": "dft", "known_error": "In our tests on 11 semiconductors with no atom heavier than tellurium, r²SCAN's split-off energies were typically 5% under the measured ones (in Carrier and Wei, arXiv:cond-mat/0403409), while its gaps are usually too narrow, and its spin splittings have had only one test against measurement (Sakano et al., arXiv:1205.3005)."}, "notes": ["The bands, and so the gap, were made self-consistent with spin–orbit coupling, with no atom moved.", "The crystal has an inversion, which with time reversal keeps every level twofold, so no band's spins are split.", "The remaining notes are on the crystal's structure and ground state.", "The gap in r²SCAN+rVV10 is typically 20 to 30% too narrow, by our tests."], "caution": "The crystal's structure or ground state is in some doubt; see the notes after the results.", "values": {"r²SCAN_gap_without_the_coupling_eV": 2.8, "r²SCAN_gap_with_the_coupling_eV": 2.68, "valence_top_at": "Z", "conduction_bottom_at": "Γ", "valence_spin_splitting_meV": 0, "valence_spin_splitting_coefficient_α_eV_Å": 0, "conduction_spin_splitting_meV": 0, "conduction_spin_splitting_coefficient_α_eV_Å": 0}, "structure": {"origin_choice": 2, "cell": {"a": 4.941, "c": 8.062}, "sites": [["Cs", "2c", 0.25, 0.25, 0.3505], ["Na", "2a", 0.75, 0.25, 0], ["Se", "2c", 0.25, 0.25, 0.8045]], "relaxed_in": "r²SCAN+rVV10", "starting_structure": "a measured one from the Crystallography Open Database"}, "ground_state": {"method": "r²SCAN+rVV10", "program": "dft", "energy_above_hull_meV_per_atom": 0, "magnetic_order": "none"}, "notes_on_the_results": {"notes": ["Without the coupling, neither edge is a threefold level that lies clear of the other bands, so no split-off energy is given.", "The remaining notes are on the crystal's structure and ground state.", "Learned potentials relaxed some other structures of this formula and put them higher, and DFT didn't calculate them, so one may still be lower."]}, "run_times": {"this_property": ["r²SCAN single point, 2 runs (6 atoms): 5 s (75 k-points) and 9 s (192 k-points) on 4 vCPUs (AMD EPYC).", "r²SCAN single point with band energies, 3 runs (6 atoms, 75 k-points): from 4 s (bands at 5 k-points) to 10 s (bands at 59 k-points) on 4 vCPUs (AMD EPYC), summing to 19 s.", "r²SCAN+SOC single point with band energies (6 atoms, 75 k-points, with a search for the band edges over many further k-points): 7 s on 16 vCPUs (AMD EPYC).", "Together these used 4.1 vCPU-minutes."]}}